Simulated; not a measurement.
{"formula": "Cu3NbSe4", "space_group": "P-43m", "property": "relaxed structure and ground state", "method": {"name": "rev-vdW-DF2", "program": "VASP 6.6.1", "in_general": "The crystal is relaxed with density functional theory in VASP, a plane-wave PAW code, using rev-vdW-DF2, a nonlocal van der Waals functional, with spin. DFT starts from a learned potential's guess (PET-MAD or PET-OMat) where that lies near the starting structure, and from the starting structure too where the guess goes far. A few collinear magnetic orders are tried wherever a moment survives, and the relaxation keeps the starting symmetry unless such an order lowers it. All this is at 0 K, for perfectly ordered crystals, without zero-point energy, spin–orbit coupling or a Hubbard U. VASP gives the energies, forces and stresses, and our own optimiser moves the atoms and the cell, with the stress corrected for the finite cutoff."}, "structure": {"cell": {"a": 5.641}, "sites": [["Cu", "3c", 0, 0.5, 0.5], ["Nb", "1b", 0.5, 0.5, 0.5], ["Se", "4e", 0.2474, 0.2474, 0.2474]], "relaxed_in": "rev-vdW-DF2", "starting_structure": "a calculated one from the Materials Project", "before_relaxation": {"space_group": "P-43m", "cell": {"a": 5.665}, "sites": [["Cu", "3c", 0, 0.5, 0.5], ["Nb", "1b", 0.5, 0.5, 0.5], ["Se", "4e", 0.2499, 0.2499, 0.2499]]}}, "values": {"volume_Å3_per_atom": 22.44, "density_g_per_cm3": 5.55, "formation_energy_eV_per_atom": -0.483, "band_gap_eV": 1.32, "least_direct_gap_eV": 1.75, "magnetic_order": "none"}, "notes_on_the_results": {"notes": ["Relaxed Cu₃NbSe₄: space group P-43m, 8 atoms in the primitive cell, 22.44 Å³ per atom, 5.55 g/cm³", "Neighbours: Cu has 4 Se at 2.45 Å and 2 Nb at 2.82 Å [CuSe₄ tetrahedron]. Nb has 4 Se at 2.47 Å and 6 Cu at 2.82 Å [NbSe₄ tetrahedron]. Se has 3 Cu at 2.45 Å and 1 Nb at 2.47 Å. The shortest Cu–Cu distance is 3.99 Å.", "Formation energy: −0.483 eV per atom, from fcc Cu (space group Fm-3m), bcc Nb (space group Im-3m) and trigonal Se (space group P3_121).", "Magnetism: no moments survive from a start with parallel spins.", "Band gap (rev-vdW-DF2): 1.32 eV, indirect, from R to X. The least direct gap is 1.75 eV, at X."]}, "run_times": {"this_calculation": ["VASP, rev-vdW-DF2 single point, 2 runs (8 atoms): 25 s (108 k-points) and 31 s (32 k-points, spin-polarised, light settings) on 16 vCPUs (AMD EPYC).", "The learned potential PET-OMat, finite-difference Hessian to precondition DFT's relaxation (8 atoms): 10 s on 4 vCPUs (AMD EPYC).", "VASP, rev-vdW-DF2 relaxation (8 atoms, 32 k-points, 3 steps): 78 s on 16 vCPUs (Intel Xeon).", "VASP, rev-vdW-DF2 single point with band energies (8 atoms, 54 k-points, bands at 59 k-points): 73 s on 16 vCPUs (AMD EPYC).", "Together these used 56 vCPU-minutes."]}}